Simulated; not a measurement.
{"formula": "Cd(XeF2)(BF4)2", "space_group": "P2_1/c", "property": "band gap under pressure", "method": {"name": "r²SCAN+rVV10, from cells of slightly less and more volume with the shape and atoms relaxed, at 0 K", "program": "dft", "known_error": "In our tests of r²SCAN on nine mostly stiff crystals without moments, the gap's dE/d ln V was on average 1.0 eV from the measured one and its dE/dP 7 meV per GPa, though a soft crystal's error per GPa can be many times that."}, "notes": ["Its molecules, chains or layers are only weakly bound to one another, so the modulus, and any slope per GPa, is rough.", "The slopes leave out spin–orbit coupling, which can change them.", "The remaining notes are on the crystal's structure and ground state.", "The gap of a halide in r²SCAN+rVV10 is typically 25 to 35% too narrow, by our tests.", "With spin–orbit coupling a gap in r²SCAN+rVV10 is usually too narrow, so it needn't be nearer the real one than the gap without."], "caution": "Some of these results are doubtful; see the notes after them.", "values": {"gap_slope_with_pressure_meV_per_GPa": -31.4, "gap_slope_with_log_volume_eV": 0.77, "least_direct_gap_slope_with_log_volume_eV": 0.79, "hydrostatic_bulk_modulus_GPa": 24.7}, "structure": {"cell": {"a": 10.478, "b": 9.035, "c": 8.573, "beta": 110.16}, "sites": [["Cd", "4e", 0.1375, 0.0358, 0.3445], ["B", "4e", 0.0776, 0.7209, 0.5233], ["B", "4e", 0.2102, 0.0996, 0.7865], ["Xe", "4e", 0.4517, 0.7083, 0.8484], ["F", "4e", 0.0334, 0.6701, 0.1106], ["F", "4e", 0.0353, 0.1534, 0.0915], ["F", "4e", 0.0725, 0.0817, 0.7714], ["F", "4e", 0.1567, 0.6154, 0.6339], ["F", "4e", 0.1586, 0.7087, 0.9455], ["F", "4e", 0.2208, 0.0916, 0.626], ["F", "4e", 0.2503, 0.244, 0.8508], ["F", "4e", 0.2915, 0.5037, 0.3887], ["F", "4e", 0.3582, 0.5324, 0.922], ["F", "4e", 0.4604, 0.1252, 0.2226]], "relaxed_in": "r²SCAN+rVV10", "starting_structure": "a measured one from the Crystallography Open Database"}, "ground_state": {"method": "r²SCAN+rVV10", "program": "dft", "energy_above_hull_meV_per_atom": 3, "band_gap_eV": 3.65, "band_gap_with_spin_orbit_eV": 3.53, "magnetic_order": "none"}, "notes_on_the_results": {"notes": ["With 2% less and more volume (steps of 0.02 in ln V), and the shape and atoms relaxed, the pressure changes by +0.54 and −0.45 GPa, which is a bulk modulus of 24.7 GPa. Each 1% of volume changes a by 0.47%, b by 0.11% and c by 0.38%, and the angles too.", "The r²SCAN+rVV10 gap changes by −14 meV when squeezed and by +17 meV when stretched, so dE/d ln V is 0.77 eV and dE/dP is −31.4 meV per GPa.", "The gap stays direct, so the least direct gap has nearly the same slope.", "A slope of under 1 eV in the volume is within the method's error, so even its sign is unsure.", "The remaining notes are on the crystal's structure and ground state.", "The ground state's band edges weren't searched for again with spin–orbit coupling, so its gap with that may be too wide."]}, "run_times": {"this_property": ["r²SCAN+rVV10 relaxation in a fixed cell, 7 runs (56 atoms, 48 k-points): from 25 s (3 steps) to 3.1 min (7 steps) on 16 vCPUs, summing to 11 min.", "r²SCAN+rVV10 single point with band energies, 3 runs (56 atoms, bands at 23 k-points): from 11 s (16 k-points) to 28 s (18 k-points) on 16 vCPUs, summing to 55 s.", "Together these used 3.1 vCPU-hours."]}}